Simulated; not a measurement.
{"title": "The residual resistivity of Ta (bcc) with Mo on sites of Ta, 6.0 for each 100 of all its sites", "composition, at.%": {"Ta": 94.0, "Mo": 6.0}, "the perfect crystal": "Ta (bcc), Im-3m (229)", "series": ["The residual resistivity of Ta (bcc) with Mo on sites of Ta", "The residual resistivity of Ta (bcc) with defects, about 6 for each 100 of all the crystal's sites", "The residual resistivity of metals with Mo on sites of the host, about 6 for each 100 of all the crystal's sites"], "method": "The Kubo–Greenwood formula, summed by our own script on the levels and velocities of plane-wave PAW DFT in VASP 6.6.1, in r²SCAN, PBEsol and LDA, all on structures that PBEsol relaxed at 400 eV on 2×2×2 k-points. Each method has one self-consistent run on each cell, on 8 other inequivalent k-points, at 400 eV, with a Gaussian smearing of 0.1 eV and the PBE PAW datasets Mo and Ta. The runs have no spin, and no moments were tried. A periodic cell conducts perfectly by itself, so each one's conductivity, as a mean over directions, was summed with an added scattering rate η of 0.1 to 0.5 eV (a Lorentzian's half width), and fitted to 1/(ρ + aη) + cη. The result is the cells' mean ρ, and the extrapolation is our own. The atoms are at rest, so it leaves out phonons, as well as grain boundaries, surfaces, spin–orbit coupling and localisation beyond the cell.", "structures found by": "Three supercells of different shapes each had 200 Ta sites. In each, 12 random Ta atoms were replaced by Mo. Each cell was shaken and relaxed on the learned potential PET-MAD, and PBEsol then relaxed its atoms and its cell. The disorder is frozen in, and wasn't annealed. We didn't calculate whether the crystal would hold so much, or would hold it in this form, so a real film may instead have other defects, clusters or a second phase.", "our tests": "We compared about 680 of our results with about 3 defects for each 100 sites, in PBEsol, with the dilute limit by another method and program, which they needn't match exactly. In hosts with ample carriers, about 530 defects with no spin gave a median of 0.99 times that limit, with four fifths between 0.78 and 1.22 times, and all between 0.3 and 2.5. Another 70 weak scatterers, whose limit is under 5 µΩ·cm, gave 0.8 to 2.3 times, and 34 that were run with spin 0.2 to 1.9. In semimetals and other hosts with few carriers, 46 gave 0.1 to 3.3 times. That leaves out the cases that we call unresolved and ten whose guests lay in another place, and no larger amount was compared. The functionals share these errors, so their spread is no bound on them.", "lab check": "This method narrowly passed its lab check on crystals. r²SCAN (or PBEsol, for three with moments) was off by a factor of 1.32 on average, where our limit for passing is 1.35, against the measured residual resistivities of 21 crystals with 2 to 26% of vacancies or solutes. It gave 0.6 to 1.3 times the measured value, but 3.5 times for one nitride whose perfect crystal is unstable. It put in the right order all ten pairs that differ only in amount, and whose measured values differ by over 20%. None had interstitials or exchanged atoms, and none was of NiAl, TiN, Ru, Mo, Rh or Ir.", "doubts": ["Spin–orbit coupling, which these values lack, raised the resistivity of a lone defect of their sort by 17% in our other runs."], "results": {"r²SCAN": {"the residual resistivity, in µΩ·cm": 4.6, "the same from each cell alone, µΩ·cm": [4.8, 4.4, 4.6], "the same from η of 0.2 to 0.6 eV, µΩ·cm": 5.1, "the same for the perfect crystal, which should give zero, µΩ·cm": 0.0, "states at the Fermi level, per eV and atom": 1.1, "the perfect crystal's states there": 1.2}, "PBEsol": {"the residual resistivity, in µΩ·cm": 4.7, "the same from each cell alone, µΩ·cm": [5.1, 4.8, 4.3], "the same from η of 0.2 to 0.6 eV, µΩ·cm": 5.3, "the same for the perfect crystal, which should give zero, µΩ·cm": 0.0, "states at the Fermi level, per eV and atom": 1.1, "the perfect crystal's states there": 1.3}, "LDA": {"the residual resistivity, in µΩ·cm": 4.7, "the same from each cell alone, µΩ·cm": [5.2, 4.8, 4.1], "the same from η of 0.2 to 0.6 eV, µΩ·cm": 5.2, "the same for the perfect crystal, which should give zero, µΩ·cm": 0.0, "states at the Fermi level, per eV and atom": 1.1, "the perfect crystal's states there": 1.3}}, "the methods' range, as % of their mean": 2, "the resistivity over the number of defects for each 100 of all the sites, µΩ·cm": {"r²SCAN": 0.77, "PBEsol": 0.78, "LDA": 0.78}, "each element's rough share of the states at the Fermi level within the atoms' spheres, in r²SCAN, %": {"Ta": 96, "Mo": 4}, "the relaxed cells, in PBEsol": {"density, g/cm³": 16.8, "the perfect crystal's density, g/cm³": 17.1, "swelling over the perfect crystal with as many sites, % by volume (unsure by 0.5 points or more)": -0.9, "the largest principal strain of any cell against the perfect crystal, at equal volumes, % (unsure by up to 2 points)": 0.3, "rms move of the atoms from their sites, Å": 0.04, "shortest and typical distance from an atom of the first element to the nearest of the second, Å": {"Mo–Mo": [2.78, 3.56], "Mo–Ta": [2.74, 2.76], "Ta–Ta": [2.77, 2.81]}}, "the first cell": {"vectors, Å": [[-3.262, -6.53, -13.054], [3.247, -13.058, 6.529], [-14.691, -1.647, 4.906]], "atoms, Å": [["Mo", -4.91, -17.95, -4.9], ["Mo", -8.17, -17.97, 1.65], ["Mo", -1.64, -14.69, -1.61], ["Mo", -0.01, -13.08, 0.0], ["Mo", -9.8, -9.81, 0.02], ["Mo", -9.8, -6.53, 0.01], ["Mo", -9.81, -13.08, 6.54], ["Mo", -1.63, -4.9, -1.64], ["Mo", -0.01, -9.79, 3.26], ["Mo", -4.89, -8.17, 4.89], ["Mo", -1.64, -4.91, 1.64], ["Mo", -11.44, -4.9, 4.89], ["Ta", -9.81, -19.61, -3.27], ["Ta", -8.2, -17.95, -4.91], ["Ta", -6.53, -16.33, -6.54], ["Ta", -6.51, -19.57, -3.29], ["Ta", -3.31, -16.35, -6.48], ["Ta", -1.67, -14.73, -8.21], ["Ta", -1.62, -17.95, -4.89], ["Ta", -14.71, -14.71, -4.89], ["Ta", -13.09, -13.04, -6.54], ["Ta", -14.71, -17.96, -1.63], ["Ta", -13.07, -16.33, -3.27], ["Ta", -11.42, -14.69, -4.89], ["Ta", -9.76, -13.1, -6.56], ["Ta", -8.15, -11.41, -8.17], ["Ta", -6.49, -9.83, -9.83], ["Ta", -4.9, -8.13, -11.43], ["Ta", -13.08, -19.6, 0.02], ["Ta", -11.43, -17.96, -1.62], ["Ta", -9.81, -16.33, -3.26], ["Ta", -8.16, -14.7, -4.86], ["Ta", -6.56, -13.11, -6.56], ["Ta", -4.91, -11.44, -8.13], ["Ta", -3.29, -9.82, -9.84], ["Ta", -8.17, -17.96, -1.67], ["Ta", -6.51, -16.36, -3.29], ["Ta", -4.91, -14.66, -4.9], ["Ta", -3.27, -13.07, -6.53], ["Ta", -1.65, -11.43, -8.17], ["Ta", -4.91, -17.95, -1.6], ["Ta", -3.29, -16.33, -3.26], ["Ta", -1.66, -14.7, -4.92], ["Ta", -0.05, -16.28, -3.22], ["Ta", -16.3, -9.84, -6.56], ["Ta", -14.68, -8.14, -8.15], ["Ta", -14.7, -11.43, -4.86], ["Ta", -13.08, -9.84, -6.55], ["Ta", -11.43, -8.17, -8.17], ["Ta", -14.7, -14.71, -1.64], ["Ta", -13.05, -13.07, -3.26], ["Ta", -11.42, -11.44, -4.9], ["Ta", -9.79, -9.8, -6.53], ["Ta", -8.16, -8.16, -8.17], ["Ta", -6.56, -6.5, -9.82], ["Ta", -13.08, -16.33, 0.02], ["Ta", -11.44, -14.71, -1.62], ["Ta", -9.81, -13.06, -3.24], ["Ta", -8.16, -11.44, -4.9], ["Ta", -6.53, -9.79, -6.52], ["Ta", -4.91, -8.17, -8.17], ["Ta", -3.26, -6.54, -9.8], ["Ta", -11.47, -17.96, 1.66], ["Ta", -9.78, -16.36, 0.05], ["Ta", -8.17, -14.71, -1.63], ["Ta", -6.54, -13.06, -3.24], ["Ta", -4.9, -11.44, -4.89], ["Ta", -3.27, -9.8, -6.52], ["Ta", -1.64, -8.17, -8.17], ["Ta", -6.57, -16.36, 0.04], ["Ta", -4.94, -14.71, -1.62], ["Ta", -3.24, -13.1, -3.22], ["Ta", -1.65, -11.44, -4.89], ["Ta", -3.24, -16.29, -0.02], ["Ta", -0.04, -13.09, -3.25], ["Ta", -0.05, -16.31, -0.03], ["Ta", -14.68, -8.17, -4.89], ["Ta", -13.03, -6.51, -6.49], ["Ta", -14.7, -11.45, -1.61], ["Ta", -13.05, -9.8, -3.24], ["Ta", -11.44, -8.2, -4.9], ["Ta", -9.82, -6.51, -6.5], ["Ta", -13.06, -13.07, 0.02], ["Ta", -11.41, -11.4, -1.59], ["Ta", -9.8, -9.8, -3.28], ["Ta", -8.17, -8.16, -4.9], ["Ta", -6.53, -6.53, -6.52], ["Ta", -4.91, -4.93, -8.16], ["Ta", -13.07, -16.3, 3.32], ["Ta", -11.45, -14.71, 1.66], ["Ta", -9.81, -13.1, 0.02], ["Ta", -8.2, -11.4, -1.6], ["Ta", -6.55, -9.79, -3.25], ["Ta", -4.9, -8.17, -4.88], ["Ta", -3.27, -6.54, -6.53], ["Ta", -9.77, -16.37, 3.26], ["Ta", -8.17, -14.68, 1.65], ["Ta", -6.55, -13.05, 0.02], ["Ta", -4.9, -11.44, -1.63], ["Ta", -3.27, -9.81, -3.25], ["Ta", -1.64, -8.16, -4.88], ["Ta", -6.58, -16.36, 3.26], ["Ta", -4.91, -14.71, 1.64], ["Ta", -3.27, -13.1, -0.02], ["Ta", -1.61, -11.44, -1.59], ["Ta", -14.69, -11.45, 1.65], ["Ta", -1.61, -14.67, 1.64], ["Ta", 1.6, -14.66, 1.61], ["Ta", -16.33, -6.54, -3.26], ["Ta", -14.69, -8.17, -1.63], ["Ta", -13.03, -6.52, -3.27], ["Ta", -13.1, -9.79, 0.02], ["Ta", -11.39, -8.17, -1.57], ["Ta", -9.83, -6.52, -3.31], ["Ta", -8.12, -4.89, -4.89], ["Ta", -13.08, -13.1, 3.31], ["Ta", -11.42, -11.41, 1.63], ["Ta", -8.22, -8.16, -1.58], ["Ta", -6.54, -6.54, -3.24], ["Ta", -4.89, -4.89, -4.88], ["Ta", -11.38, -14.67, 4.95], ["Ta", -9.81, -13.06, 3.24], ["Ta", -8.2, -11.39, 1.62], ["Ta", -6.51, -9.8, 0.01], ["Ta", -4.88, -8.16, -1.63], ["Ta", -3.24, -6.5, -3.22], ["Ta", -1.64, -4.89, -4.93], ["Ta", -9.81, -16.38, 6.55], ["Ta", -8.2, -14.68, 4.93], ["Ta", -6.55, -13.05, 3.27], ["Ta", -4.9, -11.44, 1.64], ["Ta", -3.26, -9.81, 0.01], ["Ta", -1.63, -8.18, -1.62], ["Ta", -4.91, -14.7, 4.9], ["Ta", -3.27, -13.06, 3.26], ["Ta", -1.6, -11.44, 1.63], ["Ta", 0.0, -9.78, -0.02], ["Ta", -1.64, -14.7, 4.91], ["Ta", -0.01, -13.09, 3.29], ["Ta", 1.55, -11.43, 1.64], ["Ta", -14.69, -4.9, -1.62], ["Ta", -14.72, -8.14, 1.69], ["Ta", -13.11, -6.56, 0.02], ["Ta", -11.4, -4.95, -1.57], ["Ta", -13.06, -9.8, 3.28], ["Ta", -11.39, -8.17, 1.61], ["Ta", -8.2, -4.94, -1.6], ["Ta", -6.53, -3.27, -3.25], ["Ta", -11.42, -11.48, 4.94], ["Ta", -9.8, -9.8, 3.3], ["Ta", -8.22, -8.17, 1.6], ["Ta", -6.52, -6.55, 0.01], ["Ta", -4.93, -4.9, -1.62], ["Ta", -3.23, -3.29, -3.22], ["Ta", -11.41, -14.68, 8.15], ["Ta", -8.2, -11.45, 4.93], ["Ta", -6.53, -9.77, 3.29], ["Ta", -4.88, -8.16, 1.61], ["Ta", -3.21, -6.49, 0.02], ["Ta", -8.21, -14.68, 8.15], ["Ta", -6.52, -13.07, 6.53], ["Ta", -4.9, -11.46, 4.9], ["Ta", -3.32, -9.78, 3.28], ["Ta", -1.61, -8.22, 1.66], ["Ta", -0.04, -6.48, 0.01], ["Ta", -3.24, -13.03, 6.55], ["Ta", -1.62, -11.4, 4.84], ["Ta", -0.05, -13.02, 6.55], ["Ta", 1.59, -11.39, 4.86], ["Ta", -14.72, -4.93, 1.68], ["Ta", -13.01, -6.52, 3.3], ["Ta", -11.4, -4.94, 1.6], ["Ta", -9.8, -3.24, 0.01], ["Ta", -13.1, -9.83, 6.56], ["Ta", -11.45, -8.21, 4.91], ["Ta", -9.83, -6.52, 3.32], ["Ta", -8.19, -4.95, 1.62], ["Ta", -6.55, -3.28, 0.01], ["Ta", -11.39, -11.48, 8.13], ["Ta", -9.81, -9.78, 6.54], ["Ta", -8.19, -8.17, 4.9], ["Ta", -6.51, -6.58, 3.28], ["Ta", -4.93, -4.92, 1.64], ["Ta", -3.22, -3.32, 0.0], ["Ta", -1.63, -1.59, -1.63], ["Ta", -9.81, -13.07, 9.83], ["Ta", -8.19, -11.45, 8.14], ["Ta", -6.51, -9.78, 6.49], ["Ta", -3.26, -6.55, 3.26], ["Ta", -0.07, -3.31, -0.01], ["Ta", -1.59, -8.19, 4.86], ["Ta", -0.03, -6.47, 3.21], ["Ta", -13.04, -3.32, 3.3], ["Ta", -13.01, -6.51, 6.5], ["Ta", -9.83, -3.3, 3.29], ["Ta", -8.16, -1.64, 1.64], ["Ta", -8.12, -4.91, 4.89], ["Ta", -6.54, -3.27, 3.26], ["Ta", -4.89, -1.68, 1.63], ["Ta", -11.44, -14.7, 11.42]]}, "run_times": ["relaxations with the learned potential PET-MAD, and not DFT, 4 runs (200 atoms): 26 to 104 s each on 4 vCPUs (AMD EPYC).", "PBEsol relaxation, in VASP, 8 runs (200 atoms): 259 to 2,721 s each on 32 vCPUs (AMD EPYC).", "r²SCAN single point with optical matrix elements, in VASP, 6 runs (200 atoms): 2,499 to 5,869 s each on 32 vCPUs (AMD EPYC, Intel Xeon).", "PBEsol single point with optical matrix elements, in VASP, 6 runs (200 atoms): 925 to 2,041 s each on 32 vCPUs (AMD EPYC, Intel Xeon).", "LDA single point with optical matrix elements, in VASP, 6 runs (200 atoms): 1,363 to 2,162 s each on 32 vCPUs (AMD EPYC, Intel Xeon)."]}